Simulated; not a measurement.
{"guest": "C", "face": "RuAl(110)", "about": "C on the face and between the atoms under it. That bears on whether it gathers at the face of a growing film of RuAl, or is buried in it. The face was cut from the crystal with a = 2.99 Å, with Al and Ru outermost. In r²SCAN+rVV10 a thinner clean slab has a lower magnetic state, which isn't used.", "coverage": "1 C atom in the cell, or 1.3 on each nm²", "method": "Plane-wave PAW DFT in VASP 6.6.1, with its usual datasets at 450 eV. rev-vdW-DF2 made the structures, from the proposals of the learned potential PET-MAD. RPBE, BEEF-vdW and r²SCAN+rVV10 are single points on those, with all lengths scaled to each one's own lattice. The face is an ideal one, in a small cell with no other defect, and energies are electronic unless they say otherwise. The slab is Al36Ru36, 10.6 Å thick with its lowest 24 atoms held, in a cell of 0.76 nm² by 24.1 Å. Its k-mesh is 3×3 for structures and 4×4 shifted for energies, which are extrapolated from a Gaussian smearing of 0.2 eV, and have a dipole correction. The slab's runs have no spin, and each state was tested for a magnet from one start in rev-vdW-DF2. Against rev-vdW-DF2's, lengths are +1.0% in RPBE, +0.6% in BEEF-vdW, -0.4% in r²SCAN+rVV10. A depth is measured from the surface that a ball of radius 4 Å traces as it rolls over the film's nuclei. An atom is on the face where that is negative, shallow down to 2.15 Å, and deep from there to 4.3 Å.", "search": "PET-MAD relaxed 139 starts of the atom, on the face and under it, and found 13 minima that leave the other atoms on their sites. DFT relaxed the lowest few of each zone. A zone's state is the lowest that ended there. Any structure in which whole planes of the film had slid was set aside, even if lower, since these values are for the unfaulted film. PET-MAD then tried 24 bands between near minima, and 48 pushes of the atom. A top is the highest saddle that DFT converged on the lowest route that was found between two states, and was followed down on both sides. A route may begin at any site on the face whose depth is less than −0.8 Å, since moves along the face are taken to be easier. A lower state or route may exist, and a hop this near the face needn't have the bulk's barrier. Last, as a test, each buried state with a film atom over 0.6 Å off its clean site was shaken at random, by about 0.08 Å an atom, and relaxed again. One such shake can miss an unstable state.", "known_errors": ["Our check against measurements, mostly quoted ones, had only lone atoms in pure metals, with no halogen and only two on a lattice site. It added the interstitials' zero-point energies. For the deepest H's energy against the enthalpy of solution in the bulk, in 14 cases (H), rev-vdW-DF2 was off by a mean 0.11 eV (24% of their mean size), and by 21% in the changes between them, which met our mark. The first figure is 42% in RPBE, 52% in BEEF-vdW and 23% in r²SCAN+rVV10. For the face's state against the deepest, beside the enthalpy of segregation, in 15 cases (C, S, Si and H), rev-vdW-DF2 was off by a mean 0.29 eV (23% of their mean size), and by 56% in the changes between them, which missed our mark. The first figure is 25% in RPBE, 25% in BEEF-vdW and 30% in r²SCAN+rVV10. Those on a lattice site were off by 0.70 eV (50%) and 0.75 eV (79%), against measurements that we had marked beforehand as weak.", "For the barriers against measured ones, most of which are of diffusion in the bulk and were set beside the inner hop's, in 15 cases (C, H, N and O), rev-vdW-DF2 was off by a mean 0.24 eV (18% of their mean size), and by 34% in the changes between them, which missed our mark. The first figure is 17% in RPBE, 19% in BEEF-vdW and 19% in r²SCAN+rVV10.", "In random samples, the differences between a case's states and tops moved by a mean 0.01 eV (1% of their mean size) and at most 0.10 eV, in 174 cases, with two more k-points each way in rev-vdW-DF2. Lone atoms' formation energies then moved by a mean 0.01 eV (1% of their mean size) and at most 0.14 eV, in 171 cases. The Bader charges' grid wasn't tested.", "Our DFT code, a second code with its own datasets, differed on the energies between states and tops by a mean 0.02 eV (1% of their mean size) and at most 0.14 eV, in 122 cases, and in r²SCAN+rVV10 by a mean 0.02 eV (1% of their mean size) and at most 0.15 eV, in 122 cases. It didn't repeat the formation energies.", "On lattice sites, a larger slab moved those differences in rev-vdW-DF2 by a mean 0.11 eV (13% of their mean size) and at most 0.53 eV, in 18 cases, and the formation energies by a mean 0.09 eV (5% of their mean size) and at most 0.59 eV, in 20 cases.", "Between the atoms, a larger slab moved those differences in rev-vdW-DF2 by a mean 0.08 eV (4% of their mean size) and at most 0.37 eV, in 9 cases, and the formation energies by a mean 0.05 eV (4% of their mean size) and at most 0.20 eV, in 9 cases.", "With three times the starts, on the same potential, 1 of 119 states and 1 of 15 tops were new or over 0.05 eV lower."], "states": {"on the face": {"formation_energy_eV": {"from": "CH4 less 2 H2, in the gas", "rev-vdW-DF2": 1.2, "RPBE": 1.51, "BEEF-vdW": 1.37, "r²SCAN+rVV10": 1.32, "range": "0.31 eV, 23% of their mean size", "signs": "agree"}, "in_rev-vdW-DF2": {"depth_Å": -1.38, "height_over_the_clean_face's_outermost_atoms_Å": 1.11, "nearest_neighbours_Å": {"Ru": [1.86, 1.86]}, "bader_charge_e": -0.81, "largest_move_of_a_film_atom_Å": 0.07, "strain_energy_of_the_film_without_its_guests_on_the_structures_mesh_eV": 0.09, "wavenumbers_cm-1": "123 607 622", "it_and_its_neighbours_Å": "C 0.00 0.00 1.11; Ru -0.51 1.41 0.02; Ru 0.50 -1.42 0.02"}}, "shallow": {"formation_energy_eV": {"from": "CH4 less 2 H2, in the gas", "rev-vdW-DF2": 1.8, "RPBE": 2.3, "BEEF-vdW": 2.13, "r²SCAN+rVV10": 2.11, "range": "0.50 eV, 24% of their mean size", "signs": "agree"}, "energy_over_that_on_the_face_eV": {"rev-vdW-DF2": 0.59, "RPBE": 0.79, "BEEF-vdW": 0.76, "r²SCAN+rVV10": 0.79, "range": "0.20 eV, 27% of their mean size", "signs": "agree"}, "in_rev-vdW-DF2": {"depth_Å": 0.73, "height_over_the_clean_face's_outermost_atoms_Å": -0.86, "nearest_neighbours_Å": {"Ru": [2.0, 2.0, 2.07, 2.08], "Al": [2.01, 2.04]}, "bader_charge_e": -1.41, "largest_move_of_a_film_atom_Å": 0.78, "strain_energy_of_the_film_without_its_guests_on_the_structures_mesh_eV": 1.08, "wavenumbers_cm-1": "496 530 675", "it_and_its_neighbours_Å": "C 0.00 0.00 -0.86; Ru 0.49 1.74 -0.02; Ru 1.51 -1.02 -0.03; Al 1.28 0.47 -2.33; Al -1.30 -0.45 0.65; Ru -0.41 -1.66 -2.03; Ru -1.37 1.04 -2.04"}}, "deep": {"formation_energy_eV": {"from": "CH4 less 2 H2, in the gas", "rev-vdW-DF2": 2.13, "RPBE": 2.54, "BEEF-vdW": 2.37, "r²SCAN+rVV10": 2.35, "range": "0.41 eV, 17% of their mean size", "signs": "agree"}, "energy_over_that_on_the_face_eV": {"rev-vdW-DF2": 0.93, "RPBE": 1.03, "BEEF-vdW": 1.0, "r²SCAN+rVV10": 1.03, "range": "0.10 eV, 10% of their mean size", "signs": "agree"}, "in_rev-vdW-DF2": {"depth_Å": 2.96, "height_over_the_clean_face's_outermost_atoms_Å": -3.12, "nearest_neighbours_Å": {"Al": [1.94, 1.95], "Ru": [2.03, 2.03, 2.04, 2.04]}, "bader_charge_e": -1.45, "largest_move_of_a_film_atom_Å": 0.55, "strain_energy_of_the_film_without_its_guests_on_the_structures_mesh_eV": 1.26, "wavenumbers_cm-1": "545 554 803", "it_and_its_neighbours_Å": "C 0.00 0.00 -3.12; Al 1.30 0.46 -4.49; Al -1.25 -0.44 -1.69; Ru -1.41 1.02 -4.15; Ru -0.45 -1.69 -4.15; Ru 1.45 -1.01 -2.11; Ru 0.48 1.70 -2.11"}}}, "barriers": {"rates": "By transition-state theory for one atom, at kT/h over the highest in free energy of the top and the two states, with no tunnelling or count of equivalent paths. Only that atom vibrates, harmonically and as in rev-vdW-DF2, with modes under 50 cm⁻¹ raised to that. At a top it has the two modes across its own motion.", "°C": [200, 300, 400], "from the face to the shallow state": {"route": "PET-MAD's route has 3 saddles, of which DFT tried the highest 2. DFT tried the tops of 3 routes.", "inward": {"barrier_eV": {"rev-vdW-DF2": 1.15, "RPBE": 1.35, "BEEF-vdW": 1.28, "r²SCAN+rVV10": 1.37, "range": "0.22 eV, 17% of their mean size"}, "rev-vdW-DF2_zero_point_change_to_the_top_eV": 0.0, "rev-vdW-DF2_prefactor_at_300_°C_per_s": "3.1e+12", "log10_rate_constant_per_s": {"rev-vdW-DF2": [0.3, 2.4, 3.9], "RPBE": [-1.8, 0.7, 2.5], "BEEF-vdW": [-1.1, 1.2, 2.9], "r²SCAN+rVV10": [-2.0, 0.5, 2.3], "range": [2.3, 1.9, 1.6]}}, "outward": {"barrier_eV": {"rev-vdW-DF2": 0.56, "RPBE": 0.56, "BEEF-vdW": 0.52, "r²SCAN+rVV10": 0.58, "range": "0.06 eV, 11% of their mean size"}, "rev-vdW-DF2_zero_point_change_to_the_top_eV": -0.03, "rev-vdW-DF2_prefactor_at_300_°C_per_s": "8.1e+12", "log10_rate_constant_per_s": {"rev-vdW-DF2": [7.2, 8.2, 9.0], "RPBE": [7.2, 8.2, 9.0], "BEEF-vdW": [7.6, 8.6, 9.2], "r²SCAN+rVV10": [7.0, 8.1, 8.8], "range": [0.6, 0.5, 0.4]}}, "top_in_rev-vdW-DF2": {"depth_Å": 0.57, "height_over_the_clean_face's_outermost_atoms_Å": -0.52, "nearest_neighbours_Å": {"Ru": [1.9, 2.01, 2.02], "Al": [1.99]}, "bader_charge_e": -1.16, "largest_move_of_a_film_atom_Å": 1.13, "strain_energy_of_the_film_without_its_guests_on_the_structures_mesh_eV": 1.62, "wavenumbers_cm-1": "532 759", "it_and_its_neighbours_Å": "C 0.00 0.00 -0.52; Ru -0.25 0.76 -2.24; Al 0.46 -1.30 0.92; Ru -1.95 -0.08 -0.06; Ru 1.61 1.13 -0.06"}, "minima_on_its_two_sides_in_rev-vdW-DF2": {"outer": {"is": "on the face", "depth_Å": -0.27, "eV_against_the_top_on_the_structures_mesh": -0.78}, "inner": {"is": "shallow", "depth_Å": 1.03, "eV_against_the_top_on_the_structures_mesh": -0.19}}}, "from the shallow state to the deep state": {"route": "PET-MAD's route has 3 saddles, of which DFT tried the highest 3. DFT tried the tops of 3 routes.", "inward": {"barrier_eV": {"rev-vdW-DF2": 1.68, "RPBE": 1.54, "BEEF-vdW": 1.51, "r²SCAN+rVV10": 1.66, "range": "0.17 eV, 11% of their mean size"}, "rev-vdW-DF2_zero_point_change_to_the_top_eV": -0.02, "rev-vdW-DF2_prefactor_at_300_°C_per_s": "8.5e+12", "log10_rate_constant_per_s": {"rev-vdW-DF2": [-4.7, -1.6, 0.6], "RPBE": [-3.3, -0.4, 1.6], "BEEF-vdW": [-3.0, -0.2, 1.8], "r²SCAN+rVV10": [-4.5, -1.4, 0.7], "range": [1.7, 1.4, 1.2]}}, "outward": {"barrier_eV": {"rev-vdW-DF2": 1.34, "RPBE": 1.29, "BEEF-vdW": 1.28, "r²SCAN+rVV10": 1.41, "range": "0.13 eV, 10% of their mean size"}, "rev-vdW-DF2_zero_point_change_to_the_top_eV": -0.03, "rev-vdW-DF2_prefactor_at_300_°C_per_s": "9.7e+12", "log10_rate_constant_per_s": {"rev-vdW-DF2": [-1.0, 1.5, 3.2], "RPBE": [-0.5, 1.9, 3.6], "BEEF-vdW": [-0.3, 2.1, 3.7], "r²SCAN+rVV10": [-1.8, 0.9, 2.7], "range": [1.5, 1.2, 1.0]}}, "top_in_rev-vdW-DF2": {"depth_Å": 2.74, "height_over_the_clean_face's_outermost_atoms_Å": -2.81, "nearest_neighbours_Å": {"Ru": [1.83, 2.08, 2.09], "Al": [1.89]}, "bader_charge_e": -1.15, "largest_move_of_a_film_atom_Å": 0.87, "strain_energy_of_the_film_without_its_guests_on_the_structures_mesh_eV": 2.13, "wavenumbers_cm-1": "435 924", "it_and_its_neighbours_Å": "C 0.00 0.00 -2.81; Ru -0.26 0.76 -4.45; Al 0.45 -1.25 -1.46; Ru -1.96 -0.12 -2.12; Ru 1.61 1.13 -2.11"}, "minima_on_its_two_sides_in_rev-vdW-DF2": {"outer": {"is": "shallow", "depth_Å": 1.87, "eV_against_the_top_on_the_structures_mesh": -1.33}, "inner": {"is": "deep", "depth_Å": 2.88, "eV_against_the_top_on_the_structures_mesh": -0.03}}}}, "run_times": ["rev-vdW-DF2 single points on a crystal at several volumes in VASP (2 atoms): 379 s on 16 vCPUs (AMD EPYC).", "RPBE single points on a crystal at several volumes in VASP (2 atoms): 29 s on 16 vCPUs (AMD EPYC).", "BEEF-vdW single points on a crystal at several volumes in VASP (2 atoms): 378 s on 16 vCPUs (AMD EPYC).", "r²SCAN+rVV10 single points on a crystal at several volumes in VASP (2 atoms): 96 s on 16 vCPUs (AMD EPYC).", "a search with the learned potential PET-MAD, 6 runs (72 to 73 atoms): 20 to 829 s each on 16 vCPUs (AMD EPYC, Intel Xeon).", "rev-vdW-DF2 relaxation of a slab in VASP, with the learned potential PET-MAD choosing the steps, 11 runs (72 to 73 atoms): 670 to 1,592 s each on 16 vCPUs (AMD EPYC, Intel Xeon).", "rev-vdW-DF2 single point on a slab in VASP, with Bader's charges by critic2, 7 runs (72 to 73 atoms): 524 to 1,004 s each on 16 vCPUs (AMD EPYC, Intel Xeon).", "RPBE, BEEF-vdW and r²SCAN+rVV10 single points on a slab in VASP, 6 runs (72 to 73 atoms): 2,503 to 5,332 s each on 16 vCPUs (AMD EPYC, Intel Xeon).", "rev-vdW-DF2 test for spin in VASP (72 atoms): 2,730 s on 16 vCPUs (Intel Xeon).", "rev-vdW-DF2 test for spin, force constants of a guest, and single point without it in VASP, 5 runs (73 atoms): 3,319 to 4,744 s each on 16 vCPUs (AMD EPYC, Intel Xeon).", "rev-vdW-DF2 search for a saddle in VASP, with the learned potential PET-MAD choosing the steps, 10 runs (73 atoms): 1,723 to 2,883 s each on 16 vCPUs (AMD EPYC, Intel Xeon).", "rev-vdW-DF2 relaxations from a saddle's two sides in VASP, with the learned potential PET-MAD choosing the steps, 3 runs (73 atoms): 2,313 to 3,210 s each on 16 vCPUs (AMD EPYC, Intel Xeon).", "rev-vdW-DF2 band between two minima in VASP, with the learned potential PET-MAD choosing the steps, 2 runs (73 atoms): 10,657 to 15,018 s each on 32 vCPUs (AMD EPYC).", "rev-vdW-DF2 relaxation of a molecule, and its single points in four functionals, in VASP, 2 runs (2 to 5 atoms): 132 to 153 s each on 16 vCPUs (AMD EPYC)."]}